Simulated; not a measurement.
{"formula": "Hg3USe2Cl6", "space_group": "C2/m", "property": "Bader charges", "method": {"name": "r²SCAN+rVV10, with Bader's analysis of the density", "program": "our DFT code", "known_error": "In our tests on over 100 crystals, our DFT code's and VASP's mean charges of an element differed by 0.01 e in the median, and by about 0.3 e at most, in perchlorates, where our DFT code's match a calculation with all the electrons."}, "notes": ["A Bader charge is not an oxidation state: in a salt it's usually smaller, and in an alloy it also counts how the atoms share the space.", "Our own script averages the atoms' charges, and gives any maximum of the density on a bond between two like atoms of a non-metal or metalloid to those atoms.", "The values leave out spin–orbit coupling.", "The remaining notes are on the crystal's structure and ground state.", "A partly filled 5f shell has several states in r²SCAN, and a calculation can end in one that is up to 0.1 eV per atom above the lowest, with another gap and another ranking of the magnetic orders.", "The ground state's moments on uranium are the spins alone, without the orbital moments that spin–orbit coupling brings. The real moments on uranium, and their order, may be quite different, or they may vanish.", "r²SCAN puts the filled 5f levels of uranium too high and the empty ones too low, so the real gap may be much wider than r²SCAN's, as it was by 1.5 to 2 eV in our tests of three dioxides.", "With spin–orbit coupling a gap in r²SCAN+rVV10 is usually too narrow, so it needn't be nearer the real one than the gap without.", "r²SCAN+rVV10 can choose the wrong magnetic order, or give one to a crystal that really has none."], "caution": "The crystal's structure or ground state is in some doubt; see the notes after the results.", "structure": {"cell": {"a": 15.376, "b": 7.556, "c": 6.51, "beta": 114.54}, "sites": [["Hg", "2a", 0, 0, 0], ["Hg", "4e", 0.25, 0.25, 0], ["U", "2d", 0, 0.5, 0.5], ["Se", "4i", 0.1805, 0, 0.1453], ["Cl", "4i", 0.4047, 0, 0.0506], ["Cl", "8j", 0.1131, 0.2492, 0.4827]], "relaxed_in": "r²SCAN+rVV10", "starting_structure": "a calculated one from the Alexandria database"}, "values": {"mean_charges_e": {"Hg": 0.58, "U": 2.39, "Se": -0.15, "Cl": -0.64}, "mean_basin_volumes_Å3": {"Hg": 26.4, "U": 18.8, "Se": 27.9, "Cl": 31.0}}, "ground_state": {"method": "r²SCAN+rVV10", "program": "our DFT code", "energy_above_hull_meV_per_atom": 56, "magnetic_order": "ferromagnetic", "kind_of_order_is_decided_in_this_method": false}, "notes_on_the_results": {"notes": ["The remaining notes are on the crystal's structure and ground state.", "The magnetic order is undecided, since the lowest states are too close to rank with confidence."]}, "run_times": {"this_property": ["Our DFT code, r²SCAN+rVV10 single point with Bader charges (12 atoms, 256 k-points, spin-polarised): 29 min on 16 vCPUs (Intel Xeon)."]}}